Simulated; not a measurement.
{"formula": "CdInBr2F", "space_group": "P2_1/m", "property": "relaxed structure and formation energy", "method": {"name": "r²SCAN+rVV10", "program": "dft", "known_error": "On layered crystals in our tests, it missed measured formation enthalpies by 0.08 eV per atom and volumes by 1.9% on average. Its competing phases and elements may have used any of our builds. Put on one zero, their energies agreed within 0.13 meV per atom in nine of ten, but about one magnetic run in fifty ended in another state."}, "notes": ["The hull is built from a list of measured and predicted phases of these elements, in the same method. Most of those were relaxed by a learned potential and then loosely by DFT, which in a few left the potential's cell as it was.", "A label such as Br1 counts that element's sites, in the structure's order.", "The formation energy is relative to hcp Cd, fcc In, solid Br₂ and F₂ molecules.", "Our list of phases has no other structure of this formula, so none was compared.", "The gap of a halide in r²SCAN+rVV10 is typically 25 to 35% too narrow, by our tests."], "caution": "Some of these results are doubtful; see the notes after them.", "structure": {"cell": {"a": 8.205, "b": 3.949, "c": 9.015, "beta": 110.97}, "sites": [["Cd", "2e", 0.1429, 0.25, 0.1938], ["In", "2e", 0.3949, 0.25, 0.6395], ["Br", "2e", 0.7845, 0.25, -0.0081], ["Br", "2e", 0.9172, 0.25, 0.6271], ["F", "2e", 0.4196, 0.25, 0.3789]], "relaxed_in": "r²SCAN+rVV10", "before_relaxation": {"source": "a calculated one from the Alexandria database", "space_group": "P2_1/m", "cell": {"a": 8.067, "b": 4.043, "c": 9.684, "beta": 108.22}, "sites": [["Cd", "2e", 0.1731, 0.25, 0.175], ["In", "2e", 0.3496, 0.25, 0.6957], ["Br", "2e", 0.8072, 0.25, 0.0309], ["Br", "2e", 0.8385, 0.25, 0.6346], ["F", "2e", 0.4681, 0.25, 0.2518]]}}, "values": {"formation_energy_eV_per_atom": -1.344, "energy_above_hull_meV_per_atom": 42, "cohesive_energy_eV_per_atom": 2.91, "band_gap_eV": 2.65, "gap_is_direct": false, "least_direct_gap_eV": 2.95, "density_g_per_cm3": 4.94, "volume_Å3_per_atom": 27.27, "magnetic_order": "none", "dimensions_of_bonding": 2, "is_polar": false, "nearest_neighbours_Å": {"Cd–F": 2.29, "In–F": 2.43, "Cd–Br": 2.71}, "neighbours": {"Cd": "1 F at 2.29 Å and 5 Br (2 at 2.71, 2 at 2.79 and 1 at 2.85 Å) [CdFBr₅ octahedron, angles 85 to 94°]", "In": "3 F (1 at 2.43 and 2 at 2.53 Å) and 2 Br at 3.44 Å [1 more Br at 3.61 Å]", "Br1": "3 Cd (2 at 2.79 and 1 at 2.85 Å)", "Br2": "2 Cd at 2.71 Å (94° apart) and 2 In at 3.44 Å", "F": "1 Cd at 2.29 Å and 3 In (1 at 2.43 and 2 at 2.53 Å)"}, "shortest_distances_of_other_pairs_Å": {"Cd–In": 3.8, "Cd–Cd": 3.95, "In–In": 3.95}, "lowest_mixture_of_other_formulas": [{"formula": "CdBr2", "space_group": "P6_3mc", "share_of_atoms": 0.6, "formation_energy_eV_per_atom": -1.048, "structure_is_from": "the Materials Project"}, {"formula": "InF3", "space_group": "Pnma", "share_of_atoms": 0.267, "formation_energy_eV_per_atom": -2.841, "structure_is_by_analogy": true}, {"formula": "In", "share_of_atoms": 0.133}], "energy_above_that_mixture_meV_per_atom": 42}, "notes_on_the_results": {"notes": ["DFT reaches this structure both by itself and after a learned potential has taken the relaxation's first steps. No distortion of lower symmetry was looked for, except any that an order of spins or orbitals brings, so the crystal may be unstable against one.", "The crystal's relaxation moved far from the starting structure.", "Through its 5 Br and 1 F, Cd shares a face with 1 In, edges with 4 Cd, and corners with 4 In. Through its 2 Br and 3 F, In shares a face with 1 Cd, edges with 4 In, and corners with 4 Cd.", "The strongest bonds, judged by their lengths, form layers, and the shortest contact between those is Br–Br at 3.64 Å.", "The InF₃ in the mixture lies 9 meV per atom below a measured form, which is in space group R-3c (COD 1535574).", "No moments survive from a start with parallel spins.", "The band gap is indirect, from a point near k = (0, 0.42, 0) to the zone-boundary point k = (0.5, 0, 0). The least direct gap lies at a point near k = (0.29, 0, 0.22). Here k is in the reciprocal axes of the conventional cell."]}, "run_times": {"relaxation_and_ground_state": ["The learned potential PET-MAD, first guess at the structure, which DFT may not use (10 atoms): 12 s on 4 vCPUs (AMD EPYC).", "r²SCAN+rVV10 single point, 2 runs (10 atoms, 36 k-points, spin-polarised): 9 to 16 s each on 4 vCPUs (Intel Xeon).", "r²SCAN+rVV10 relaxation, 2 runs (10 atoms): 8 s (144 k-points, 2 steps) and 18 s (36 k-points, 11 steps) on 16 vCPUs (Intel Xeon).", "r²SCAN+rVV10 relaxation, 2 runs (10 atoms): 10 s (30 k-points, 4 steps) and 54 s (24 k-points, 16 steps) on 4 vCPUs (Intel Xeon).", "r²SCAN+rVV10 single point with band energies (10 atoms, 36 k-points, bands at 85 k-points): 12 s on 16 vCPUs (Intel Xeon).", "r²SCAN+rVV10 single point with band energies (10 atoms, 36 k-points, bands at 32 k-points): 11 s on 4 vCPUs (Intel Xeon).", "Together these used 18 vCPU-minutes."]}}